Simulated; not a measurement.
{"formula": "GaVO4", "space_group": "Cmcm", "property": "point defect", "of": {"defect": "V on Ga's site"}, "method": {"name": "DD-RSH-CAM supercell at one k-point, with the atoms held where r²SCAN left them after a search in PBEsol, and corrected for its size", "program": "VASP 6.6.1, with our DFT code for the band gap and the permittivities, and pydefect 0.10.1 for the correction", "known_error": "This sort of defect wasn't checked systematically, but donors' levels deeper than 0.1 eV were 0.4 eV from measured ones on average, and anion vacancies' 0.2 eV."}, "notes": ["Charges from +2 to −2 were calculated, in a supercell of 96 atoms whose images lie 11.2 Å apart. There, at one mean-value k-point, away from Γ, VASP relaxed 23 defect structures with PBEsol, and then, with r²SCAN, the best at each charge that the defect held. A relaxation stops, often at its first step in the second functional, once it is predicted to gain under 4 meV more in the first or 8 meV in the second, and that gain is counted. One that runs out of steps may have up to 50 meV left. The size correction (after Kumagai and Oba) uses a static permittivity of 8.9 to 12.8 by axis.", "The remaining notes are on the crystal's structure and ground state.", "In our tests on thirteen oxides of pentavalent V, the gap in r²SCAN was from 13% narrower than the measured one to 30% wider, and more often wider."], "caution": "Some of these results are doubtful; see the notes after them.", "values": {"stable_charges": null, "transition_levels": null}, "structure": {"cell": {"a": 5.576, "b": 8.194, "c": 6.017}, "sites": [["Ga", "4a", 0, 0, 0], ["V", "4c", 0, 0.3579, 0.25], ["O", "8f", 0, 0.238, 0.0297], ["O", "8g", 0.2338, 0.9794, 0.25]], "relaxed_in": "r²SCAN", "starting_structure": "a calculated one from the Alexandria database"}, "ground_state": {"method": "r²SCAN", "program": "our DFT code", "energy_above_hull_meV_per_atom": 0, "magnetic_order": "none"}, "notes_on_the_results": {"notes": ["VASP then ran DD-RSH-CAM on five of the defect's structures and on the perfect cell, with the atoms held. Those are the states that were stable in r²SCAN or might become so, and the hybrid hasn't tested any other charge. The valence-band top is the perfect cell's highest level, moved by r²SCAN's step from its k-point to the true top, and the gap of 6.3 eV is DD-RSH-CAM's by our DFT code. DD-RSH-CAM's share of exact exchange falls from 100% at short range to 24% at long range, which is the inverse of the crystal's electronic permittivity, and is half way between at 0.3 Å. Where a band edge is made of d levels whose shell isn't full, DD-RSH-CAM's gap can be far too wide: by 1 to 3 eV in the monoxides from MnO to NiO (Liu et al., 2020, J. Phys.: Condens. Matter 32, 015502). In our tests it is 0.7 eV too wide in TiO₂, whose shell is empty, and in LiCoO₂, whose cobalt has no moment, it is 6.5 eV where HSE06 gives 4.2.", "Its levels in DD-RSH-CAM aren't settled, since not every run finished soundly.", "Counting from the valence-band top, the study from r²SCAN's energies, in HSE06's gap of 4.8 eV, has (+2/+1) at 1.21 eV; (+1/0) at 2.45 eV; (0/−1) at 3.70 eV. That puts (+2/+1) 3.55 eV, (+1/0) 2.31 eV and (0/−1) 1.06 eV below HSE06's conduction-band bottom.", "These further numbers aren't settled. By DD-RSH-CAM's own states, at +2, +1 and 0, (+2/+1) lies 0.66 eV above the valence-band top, and (+1/0) lies 2.52 eV above the valence-band top."]}, "run_times": {"this_property": ["Our DFT code, r²SCAN DFPT permittivity and Born charges with their ground state (12 atoms, 60 k-points, further k-points of its own for the field's response): 5 s on 16 vCPUs (AMD EPYC).", "Our DFT code, RPA@r²SCAN dielectric matrix at one q-point with its ground state (12 atoms, 4 k-points, 1,234 empty bands, 150 eV screening cutoff): 16 s on 16 vCPUs (AMD EPYC).", "Our DFT code, DD-RSH-CAM single point (12 atoms, 45 k-points): 28 s on 16 vCPUs (AMD EPYC).", "Our DFT code, DD-RSH-CAM's screened stand-in single point with band energies (12 atoms, 45 k-points, bands at 3 k-points): 46 s on 16 vCPUs (AMD EPYC).", "Our DFT code, r²SCAN single point (12 atoms, 60 k-points): 12 s on 4 vCPUs (Intel Xeon).", "Our DFT code, HSE06 single point with band energies (12 atoms, 45 k-points, bands at 3 k-points): 28 s on 16 vCPUs (AMD EPYC).", "Our DFT code, r²SCAN single point with band energies (12 atoms, 180 k-points, bands at 4 k-points): 15 s on 4 vCPUs (Intel Xeon).", "Our DFT code, r²SCAN DFPT Γ-point phonons, permittivity and Born charges with their ground state (12 atoms, 60 k-points, further k-points of its own for the field's response): 12 s on 16 vCPUs (AMD EPYC).", "pydefect, finite-size charge corrections, 22 runs: 2 to 4 s each on 4 vCPUs, summing to 62 s.", "Its runs, timed or not, include those on the perfect crystal, and the semilocal search for the defect's structures."]}}